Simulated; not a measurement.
{"formula": "CuAuZn2", "space_group": "I4/mmm", "property": "plasma frequency and Fermi velocity", "method": {"name": "r²SCAN", "program": "The DFT code and BoltzTraP2 26.3.1", "known_error": "In our tests on 28 metals, its plasma frequencies missed the measured ones by 13% in the median and were mostly too high, most of all in the magnets Fe and FeSn, at 1.7 and 2.6 times the measured."}, "notes": ["BoltzTraP2 interpolated the bands from 301 irreducible k-points. The sums over the Fermi surface are at 300 K, without spin–orbit coupling. The plasma frequency is Drude's, unscreened. All electrons are taken to have one mean free path λ, which isn't calculated. Correlations that make electrons heavier are left out."], "values": {"plasma_frequency_eV": 9.42, "rms_fermi_velocity_1e5_m_per_s": 14.0, "resistivity_times_mean_free_path_1e-16_ohm_m2": 7.85, "lowest_plasma_frequency_eV": 9.09, "highest_plasma_frequency_eV": 10.05, "resistivity_times_mean_free_path_along_best_axis_1e-16_ohm_m2": 7.11, "resistivity_times_mean_free_path_along_worst_axis_1e-16_ohm_m2": 8.27}, "structure": {"cell": {"a": 3.94, "c": 7.268}, "sites": [["Cu", "2a", 0, 0, 0], ["Au", "2b", 0, 0, 0.5], ["Zn", "4d", 0, 0.5, 0.25]], "relaxed_in": "r²SCAN", "starting_structure": "a calculated one from the Alexandria database"}, "ground_state": {"method": "r²SCAN", "program": "dft", "energy_above_hull_meV_per_atom": 6, "magnetic_order": "none"}, "notes_on_the_results": {"notes": ["The plasma frequency is 9.09 eV in the ab plane and 10.05 along c, with a root mean square of 9.42. On their own k-mesh, these sums have 0.24 states per eV and atom at the Fermi level.", "The resistivity times λ is 8.27 × 10⁻¹⁶ Ω m² in the ab plane and 7.11 along c, with a harmonic mean of 7.85.", "The remaining notes are on the crystal's structure and ground state.", "The crystal lies 6 meV per atom above another structure of this formula, one from Alexandria in space group I-4m2."]}, "run_times": {"this_property": ["r²SCAN single point with band energies, 3 runs (4 atoms, 800 k-points): from 10 s (bands at 163 k-points) to 25 s (bands at 320 k-points) on 4 vCPUs (Intel Xeon), summing to 48 s.", "BoltzTraP2, band interpolation and Boltzmann transport, 2 runs (4 atoms, 3 bands): 6 s (163 irreducible k-points) and 6 s (301 irreducible k-points) on 4 vCPUs (Intel Xeon).", "Together these used 4.0 vCPU-minutes."]}}